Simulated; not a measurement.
{"material": "amorphous Hf₉₃La₇ oxide", "nominal_atomic_percent": {"Hf": 31.37, "La": 2.36, "O": 66.27}, "how_its_cells_were_made": "The learned potential PET-MAD-S 1.6 cooled 6 melts of about 100 atoms (starting temperature 4400 to 4500 K) at 96 to 99 K/ps, with its pressure corrected to DFT's, to 45% of their starting temperature, and then to 300 K in a few ps. VASP, in r²SCAN+rVV10 without spin, then relaxed each glass's atoms and volume at 0 K. Springs kept the hot anions from pairing. So fast a quench leaves more disorder than a real glass has, and the composition may really crystallise or unmix.", "cell": "Number 3 of 6. One cell's values scatter about the glass's.", "atoms_in_the_cell": {"Hf": 31, "La": 2, "O": 65}, "structure": {"method": "A learned potential's quench, last relaxed in r²SCAN+rVV10 by our DFT code.", "cubic_cell_side_angstrom": 10.678, "positions_angstrom": {"Hf": [[3.95, 10.31, 1.63], [1.11, 6.58, 4.92], [0.96, 8.99, 1.67], [8.91, 6.19, 6.43], [5.57, 6.61, 5.7], [6.2, 5.64, 9.3], [9.07, 7.45, 3.42], [6.65, 1.59, 3.35], [0.89, 3.52, 6.84], [8.98, 1.8, 6.24], [3.8, 3.44, 7.83], [6.44, 5.36, 2.73], [3.46, 6.77, 2.79], [10.42, 9.42, 6.59], [5.86, 9.13, 3.71], [9.27, 6.22, 0.33], [7.63, 8.85, 8.83], [0.42, 0.77, 3.91], [6.77, 1.33, 9.25], [10.08, 0.64, 9.23], [0.44, 4.04, 2.99], [1.57, 1.87, 1.16], [2.88, 6.65, 7.61], [8.57, 2.72, 1.08], [6.68, 3.79, 6.45], [3.03, 9.13, 5.45], [8.64, 9.77, 1.27], [4.16, 8.04, 10.33], [2.07, 5.19, 10.34], [5.48, 0.6, 6.59], [3.64, 3.56, 4.25]], "La": [[2.89, 0.2, 8.96], [4.72, 3.3, 0.88]], "O": [[2.06, 5.21, 3.67], [1.93, 4.93, 8.22], [8.36, 8.12, 10.6], [5.89, 5.43, 0.66], [5.45, 7.03, 3.62], [3.85, 9.63, 3.71], [8.67, 4.12, 6.56], [0.73, 10.12, 8.16], [7.57, 2.51, 4.91], [3.35, 6.93, 5.35], [7.16, 3.5, 2.44], [6.34, 10.22, 8.05], [7.21, 1.89, 7.31], [2.25, 2.23, 7.61], [10.15, 7.63, 1.68], [1.5, 7.95, 6.53], [8.05, 6.26, 2.12], [10.4, 10.11, 0.32], [5.35, 8.62, 5.71], [10.24, 5.69, 3.79], [10.67, 2.7, 5.02], [10.16, 9.84, 2.89], [2.03, 2.54, 3.45], [5.92, 3.82, 8.45], [4.52, 5.56, 7.16], [3.32, 3.58, 9.82], [1.34, 10.22, 5.22], [2.49, 9.24, 0.38], [7.94, 10.49, 10.09], [6.4, 0.14, 4.82], [2.67, 4.05, 5.94], [9.71, 4.39, 1.37], [6.58, 2.23, 0.32], [5.82, 10.62, 2.29], [3.79, 6.15, 9.5], [3.43, 1.34, 0.71], [8.19, 0.98, 2.07], [7.71, 6.66, 4.84], [10.05, 7.8, 5.19], [6.95, 5.93, 7.14], [1.67, 3.9, 1.24], [6.01, 7.67, 9.23], [0.34, 6.09, 10.11], [7.7, 8.82, 2.87], [8.11, 5.46, 9.61], [8.99, 7.92, 7.57], [10.3, 2.18, 7.7], [3.28, 8.4, 8.48], [4.81, 9.96, 10.43], [4.88, 2.61, 6.06], [2.66, 6.62, 1.0], [1.02, 1.54, 10.03], [1.78, 7.92, 3.38], [1.8, 0.13, 2.36], [4.79, 2.25, 3.21], [10.45, 2.12, 2.25], [4.82, 1.57, 8.48], [9.62, 0.2, 5.23], [0.22, 5.5, 6.39], [8.81, 2.16, 9.87], [8.96, 10.54, 7.65], [5.78, 4.73, 4.8], [4.56, 8.23, 1.72], [4.31, 4.87, 2.72], [3.66, 10.57, 6.61]]}}, "density": {"method": "The volume that VASP's r²SCAN+rVV10 gave after the learned potential's quench.", "known_error": "It was 4% from the measured density (root mean square) in 45 oxide glasses and dense films.", "g_per_cm3": 9.34}, "thermal_conductivity": {"method": "Calculated by the harmonic theory of Allen and Feldman, in r²SCAN+rVV10 without spin, by our plane-wave PAW DFT code. That relaxed the cell's atoms again at its volume, to 0.003 eV/Å, and found its force constants by perturbation theory, at 500 eV and Γ. They were interpolated to 4×4×4 wavevectors, with the long-ranged forces of the Born charges. A mode's diffusivity sums its couplings to the others by the heat flux, and we gave that sum's delta function a Gaussian's standard deviation of 1.1 meV, which is four spacings of the lower half of the modes. The modes have Bose–Einstein statistics, and the structure is frozen at every temperature. Anharmonicity, the long free paths of sound waves, any electrons' heat and a film's interfaces are left out.", "known_error": "It usually reads low, and it failed its check on films. For about 55 bulk oxide glasses at room temperature, it gave a median 0.8 of the measured value, and 0.65 to 1.1 for eight in ten. About a quarter of those were measured as diffusivities, which we multiplied by our own heat capacities. For 19 oxide and nitride films the median was 0.8 too, but that range was 0.5 to 1.6, and it predicted the changes between one laboratory's films no better than assuming none. In–Zn and In–Ga–Zn oxides read 0.45 to 0.75, and no oxide of Hf or Zr could be checked. Other temperatures are nearly unchecked, and the cold values can be much lower still, as Si₃N₄'s was at 100 K.", "at_300_k_w_per_m_k": 0.885, "along_x_y_and_z_at_300_k_w_per_m_k": [0.883, 0.853, 0.92], "by_temperature_w_per_m_k": {"100 K": 0.44, "150 K": 0.602, "200 K": 0.728, "250 K": 0.819, "300 K": 0.885, "400 K": 0.967, "500 K": 1.01, "600 K": 1.04}}, "dielectric_response": {"method": "Perturbation theory in r²SCAN+rVV10 by our DFT code, on a shifted 2×2×2 mesh, with the ions' part from the harmonic modes at Γ. One soft mode can dominate that part in a cell.", "known_error": "These weren't themselves checked against measurements. In 356 oxide cells both constants were a median 2% above those of a method in VASP, whose static constant erred by about 25% against measured oxides. That one was 1.6 to 1.8 times too high for five of nine films with much La or Zr, and only 0.4 to 0.6 of the four highest measured constants, those of Nb₂O₅, SrTa₂O₆, LaLuO₃ and a bismuth borate.", "electronic_dielectric_constant": 4.43, "static_dielectric_constant": 23.4, "mean_born_charges_e": {"Hf": 5.0, "La": 4.36, "O": -2.52}}, "run_times": ["r²SCAN+rVV10 relaxation, perturbation theory with a field and Allen–Feldman sums in our DFT code (98 atoms): 877 s on 16 vCPUs (AMD EPYC)."]}